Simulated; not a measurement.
{"property": "segregation of a dopant, solute or vacancy to a planar fault", "host": "Hf", "host_structure": "hcp", "fault": "I2 stacking fault on (0 0 0 1)", "guest": "Sb on a site of Hf", "series": ["Guests on sites of Hf at the I2 stacking fault on (0 0 0 1) in hcp Hf"], "definition": "A segregation energy is that of the cell with the guest at a site, less that with it at the reference, 11.4 Å from the fault's middle. A negative one means that the fault binds the guest.", "method": "r²SCAN, with plane waves and PAW, in a fixed periodic cell of 120 sites, in which the faults lie 25 Å apart and the guest 11.1 Å from its images. The learned potential PET-MAD, which knows no charge, relaxed 12 starts, with the guest or its neighbours pushed off each site. r²SCAN relaxed every atom, from each ideal site, keeping each start's symmetry. The plane waves faded out smoothly about a cutoff of 330 eV, with Gaussian smearing of 0.2 eV, and energies are taken to zero width. It was relaxed on 3×3×1 k-points, and its energy is on 6×6×2. The DFT code's search for lower electronic states ran on each final structure, on the coarser mesh, and included magnetic ones. PBEsol and RPBE repeated the main sites as single points on r²SCAN's structures, at 300 and 300 eV. The structures were scaled by 0.989 for PBEsol and 1.012 for RPBE, which brings the pure host to that functional's own volume. There is no spin–orbit coupling, and no vibration or temperature. Neighbours are listed out to 3.81 Å, or to 1.22 times the nearest one's distance if that is more.", "known_errors": "No segregation energy has been checked directly. The changes that they imply in an intrinsic fault's energy missed their check against four measured alloys of Cu and Ag, with 5 to 10% of solute: all fell, as measured, but the median error was 75% (8 mJ/m²), and the three of Cu fell too far. Wider or longer cells, or denser k-meshes, moved the energies of ten substitutional solutes in nonmagnetic elemental metals by 0.005 eV (5%) on average, and at most by 0.02. Larger cells weren't tried in compounds. A search with three times the starts and no symmetry changed one of 13 cases drawn at random, none of them an interstitial, by over 0.01 eV. That was Ni in TiN, by 0.06, which can leave its site in several directions. A metal's expansion is an estimate, corrected by the finer mesh's stress and a guessed stiffness, and can differ by 0.05 Å from its relaxed structure's.", "segregation_energy_on_the_site_nearest_the_fault's_middle_eV": {"r2SCAN": -0.531, "PBEsol": -0.503, "RPBE": -0.477}, "agreement": "The methods agree on the sign. They span 0.054, or 11% of their mean size.", "sites": [{"height_ang": -1.28, "segregation_energy_eV": {"r2SCAN": -0.531, "PBEsol": -0.503, "RPBE": -0.477}, "r2SCAN": {"without_the_guest": {"stacking": "cubic", "neighbours_ang": "3 Hf at 3.144, 3 Hf at 3.160, 6 Hf at 3.199"}, "neighbours_ang": "3 Hf at 3.137, 3 Hf at 3.166, 6 Hf at 3.190", "move_off_the_site_ang": 0.04, "segregation_on_the_coarser_mesh_eV": -0.52}}, {"height_ang": -3.83, "segregation_energy_eV": {"r2SCAN": -0.33, "PBEsol": -0.264, "RPBE": -0.273}, "r2SCAN": {"without_the_guest": {"stacking": "hexagonal", "neighbours_ang": "3 Hf at 3.137, 3 Hf at 3.144, 6 Hf at 3.199"}, "neighbours_ang": "3 Hf at 3.121, 3 Hf at 3.156, 6 Hf at 3.200", "move_off_the_site_ang": 0.04, "segregation_on_the_coarser_mesh_eV": -0.318}}, {"height_ang": -8.88, "segregation_energy_eV": {"r2SCAN": 0.023}, "r2SCAN": {"without_the_guest": {"stacking": "hexagonal", "neighbours_ang": "3 Hf at 3.123, 3 Hf at 3.130, 6 Hf at 3.199"}, "neighbours_ang": "5 Hf at 3.126, 1 Hf at 3.129, 6 Hf at 3.178", "move_off_the_site_ang": 0.0, "segregation_on_the_coarser_mesh_eV": 0.019}}, {"height_ang": -11.41, "role": "the reference", "stands_at_eV": 0.0, "r2SCAN": {"without_the_guest": {"stacking": "hexagonal", "neighbours_ang": "3 Hf at 3.125, 3 Hf at 3.130, 6 Hf at 3.199"}, "neighbours_ang": "6 Hf at 3.127, 6 Hf at 3.177", "move_off_the_site_ang": 0.0}}], "change_in_the_fault's_energy_for_each_percent_of_those_sites_mJ_per_m2": {"about": "It's an estimate for dilute guests spread at random, with no segregation. One part sums the energies on the 4 atomic planes of Hf nearest the fault, and is uncertain by about 1.7, from the reference alone. The other is from the fault's own stress, as each per cent changes the lattice by −0.044%, taken as alike along all axes.", "r2SCAN": -31.6, "its_parts": {"from_the_sites": -31.2, "from_the_lattice": -0.5}}, "relaxation_volume_at_the_reference_from_the_cell's_pressure_r2SCAN_ang3": -3.0, "clean_fault_r2SCAN": {"energy_mJ_per_m2": 346, "expansion_along_the_normal_ang": 0.1, "volume_for_each_site_ang3": 22.45}, "perfect_crystal_r2SCAN": {"space_group": "P6_3/mmc (194)", "unstrained_cell_to_which_the_indices_refer": {"a_ang": 3.198, "b_ang": 3.198, "c_ang": 5.047, "alpha": 90.0, "beta": 90.0, "gamma": 120.0}, "bulk_modulus_at_fixed_shape_and_sites_GPa": 110}, "structures_r2SCAN": {"about": "The atoms are those nearest the guest, in Å from it, with z along the fault's normal.", "cell_ang": [[9.596, -5.54, 0.0], [0.0, 11.08, 0.0], [-1.599, -0.923, 25.337]], "at_a_height_of_-1.28_ang": ["Sb 0.000 0.000 0.000", "Hf 0.001 -1.849 2.533", "Hf -1.601 0.925 2.533", "Hf 1.604 0.926 2.533", "Hf 1.582 -0.914 -2.586", "Hf -0.001 1.827 -2.586", "Hf -1.583 -0.914 -2.586", "Hf 1.598 2.758 -0.044", "Hf 3.188 0.005 -0.044", "Hf -1.589 -2.765 -0.045", "Hf -3.189 0.006 -0.045", "Hf 1.588 -2.768 -0.046", "Hf -1.603 2.759 -0.046", "Hf -3.246 -1.874 2.562", "Hf 3.249 -1.873 2.562", "Hf 0.002 3.751 2.562", "Hf 0.000 -3.737 -2.612", "Hf -3.236 1.869 -2.612", "Hf 3.237 1.869 -2.613", "Hf 0.000 0.000 -5.084", "Hf -1.597 -0.922 5.055", "Hf 1.596 -0.922 5.055", "Hf 0.000 1.843 5.055", "Hf -1.604 -4.591 2.523", "Hf -4.778 0.906 2.523", "Hf 1.607 -4.592 2.523", "Hf -3.173 3.688 2.523", "Hf 3.184 -3.685 -2.583", "Hf 4.783 -0.915 -2.582", "Hf -1.599 4.600 -2.583"], "at_the_reference": ["Sb 0.000 0.000 0.000", "Hf -1.585 -0.915 -2.534", "Hf 1.586 -0.914 -2.534", "Hf 0.001 1.830 -2.534", "Hf 1.587 -0.916 2.534", "Hf 0.000 1.833 2.534", "Hf -1.587 -0.916 2.535", "Hf 1.618 2.733 -0.004", "Hf 3.176 0.035 -0.004", "Hf -1.558 -2.769 -0.004", "Hf -3.177 0.035 -0.004", "Hf 1.558 -2.770 -0.004", "Hf -1.620 2.734 -0.004", "Hf 0.000 -3.739 2.542", "Hf 0.000 -3.739 -2.542", "Hf -3.238 1.870 2.542", "Hf -3.237 1.870 -2.542", "Hf 3.240 1.871 2.542", "Hf 3.240 1.871 -2.542", "Hf 0.000 0.000 5.019", "Hf -0.001 -0.001 -5.030", "Hf -4.770 -0.904 2.520", "Hf -3.168 -3.679 2.520", "Hf 3.168 -3.678 -2.522", "Hf 4.770 -0.903 -2.521", "Hf -1.602 4.583 -2.522", "Hf 1.603 4.583 -2.521", "Hf 3.169 -3.679 2.521", "Hf -1.601 4.584 2.521", "Hf -0.001 5.510 -0.005"]}, "run_times": ["r²SCAN relaxation of the perfect crystal, in the DFT code (2 atoms): 20 s on 8 vCPUs (AMD EPYC).", "r²SCAN relaxation of a fault, with single points of it and of the perfect crystal, in the DFT code (10 atoms): 717 s on 16 vCPUs (Intel Xeon).", "a search of a guest's sites and forms on the learned potential PET-MAD (120 atoms): 21 s on 16 vCPUs (AMD EPYC).", "r²SCAN runs of the wide cell without a guest, in the DFT code, 2 runs (120 atoms): 477 to 1,050 s each on 16 vCPUs (Intel Xeon, Intel Xeon Platinum 8488C).", "r²SCAN relaxation and single point of a guest at one site, in the DFT code, 4 runs (120 atoms): 2,042 to 2,763 s each on 16 vCPUs (AMD EPYC, Intel Xeon 6975P-C).", "PBEsol search for the perfect crystal's volume, in the DFT code (2 atoms): 12 s on 8 vCPUs (Intel Xeon).", "PBEsol single points on r²SCAN's structures, in the DFT code, 3 runs (120 atoms): 1,095 to 1,188 s each on 16 vCPUs (Intel Xeon 6975P-C).", "RPBE search for the perfect crystal's volume, in the DFT code (2 atoms): 15 s on 8 vCPUs (Intel Xeon).", "RPBE single points on r²SCAN's structures, in the DFT code, 3 runs (120 atoms): 1,189 to 1,249 s each on 16 vCPUs (Intel Xeon 6975P-C)."]}